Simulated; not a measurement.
{"material": "amorphous Si₁₀Ge₆Te₄₉Se₃₅", "nominal_atomic_percent": {"Ge": 6.0, "Se": 35.0, "Si": 10.0, "Te": 49.0}, "how_its_cells_were_made": "A learned potential (a NEP) cooled 6 melts of about 100 atoms (starting temperature 1200 K) at 0.7 K/ps, under 0.3 GPa, and another, PET-MAD, annealed them. VASP, in r²SCAN+rVV10 without spin, then relaxed each glass's atoms and volume at 0 K. The melts were cooled under a load, which was chosen to bring six trial glasses near their measured densities. So fast a quench leaves more disorder than a real glass has, and the composition may really crystallise or unmix.", "caution": "Some of these results are doubtful; see the notes after them.", "cell": "Number 3 of 6. One cell's values scatter about the glass's.", "atoms_in_the_cell": {"Ge": 6, "Se": 35, "Si": 10, "Te": 49}, "structure": {"method": "A learned potential's quench, last relaxed in r²SCAN+rVV10 by our DFT code.", "cubic_cell_side_angstrom": 14.941, "positions_angstrom": {"Ge": [[2.5, 0.39, 4.92], [1.48, 13.08, 2.5], [5.27, 2.03, 9.78], [8.52, 9.52, 3.57], [8.39, 1.33, 10.23], [4.21, 3.06, 6.42]], "Se": [[0.3, 8.14, 0.08], [6.65, 0.5, 8.64], [0.34, 1.42, 4.95], [12.69, 2.42, 2.6], [1.56, 10.74, 1.96], [8.14, 9.92, 5.88], [2.15, 12.98, 4.78], [4.36, 9.9, 5.24], [3.08, 1.07, 7.11], [13.99, 5.9, 2.85], [14.3, 7.61, 10.19], [3.21, 7.48, 2.97], [1.08, 2.74, 1.53], [10.09, 7.73, 3.88], [11.51, 7.73, 0.39], [6.33, 2.39, 11.85], [3.19, 13.99, 1.21], [4.84, 4.08, 8.48], [6.05, 13.17, 5.54], [6.57, 9.15, 2.27], [6.46, 12.5, 3.28], [5.98, 2.38, 5.02], [3.19, 1.03, 10.41], [1.92, 6.4, 8.15], [9.89, 4.98, 1.33], [13.37, 9.42, 3.18], [9.96, 10.77, 2.09], [13.59, 4.79, 14.51], [2.74, 4.48, 5.13], [4.56, 4.17, 1.77], [2.92, 8.77, 10.92], [6.07, 6.31, 4.63], [0.59, 9.83, 7.34], [14.34, 14.17, 1.95], [1.12, 0.49, 13.34]], "Si": [[6.16, 11.0, 6.22], [11.29, 8.91, 2.35], [13.56, 6.73, 0.77], [1.56, 6.98, 10.35], [14.1, 3.96, 1.64], [5.16, 8.27, 3.86], [14.69, 1.34, 2.77], [14.48, 9.96, 1.24], [0.04, 7.72, 7.99], [4.16, 5.48, 3.63]], "Te": [[7.28, 9.56, 13.23], [3.22, 12.49, 8.41], [10.95, 14.5, 4.21], [7.92, 4.39, 6.74], [8.88, 11.77, 13.74], [12.23, 10.81, 6.2], [3.08, 9.72, 8.41], [6.07, 5.94, 0.66], [6.66, 7.73, 9.63], [5.11, 13.06, 12.26], [8.96, 3.86, 9.21], [11.13, 13.45, 11.21], [4.37, 1.2, 3.29], [10.67, 14.93, 8.85], [10.88, 5.12, 12.09], [8.74, 5.04, 13.95], [4.91, 6.8, 13.24], [8.02, 14.3, 2.42], [11.37, 1.99, 11.76], [0.65, 11.81, 11.37], [0.24, 2.46, 8.95], [8.86, 2.94, 2.61], [10.37, 7.95, 11.72], [6.53, 5.46, 11.26], [8.73, 1.5, 14.36], [14.56, 3.62, 11.37], [1.83, 13.08, 13.95], [14.85, 14.29, 10.27], [9.38, 7.9, 9.19], [12.83, 2.79, 7.45], [12.98, 11.48, 14.81], [10.05, 3.85, 4.98], [6.08, 11.08, 8.7], [1.98, 5.06, 11.91], [11.84, 5.28, 7.98], [13.47, 10.31, 12.39], [0.61, 13.39, 7.77], [13.0, 13.43, 5.7], [12.7, 0.93, 13.9], [12.48, 10.6, 8.88], [9.19, 0.57, 6.11], [6.47, 0.2, 0.21], [10.65, 14.47, 0.23], [7.88, 13.26, 11.63], [9.17, 13.0, 7.53], [9.98, 11.16, 9.99], [5.11, 11.02, 14.11], [3.37, 1.67, 12.9], [13.23, 7.03, 6.36]]}}, "density": {"method": "The volume that VASP's r²SCAN+rVV10 gave after the learned potential's quench.", "known_error": "It was about 4% under the measured density in 32 chalcogenide glasses and films.", "g_per_cm3": 4.85}, "thermal_conductivity": {"method": "Calculated by the harmonic theory of Allen and Feldman, in r²SCAN+rVV10 without spin, by our plane-wave PAW DFT code. That relaxed the cell's atoms again at its volume, to 0.003 eV/Å, and found its force constants by perturbation theory, at 300 eV and Γ. They were interpolated to 4×4×4 wavevectors. The long-ranged forces of the Born charges are left out in this cell, where the filled and empty levels at that k-point, which may be a defect's, lie within 0.5 eV, and the levels there are smeared by 0.05 eV. A mode's diffusivity sums its couplings to the others by the heat flux, and we gave that sum's delta function a Gaussian's standard deviation of 0.32 meV, which is four spacings of the lower half of the modes. The modes have Bose–Einstein statistics, and the structure is frozen at every temperature. Anharmonicity, the long free paths of sound waves, any electrons' heat and a film's interfaces are left out.", "known_error": "It usually reads low, and it failed its check on changes. For about 35 chalcogenide glasses and films at room temperature, it gave a median of about 0.75 of the measured value, and 0.6 to 1.15 for eight in ten. Most bulk selenides read about 0.7, as did Ge₂Sb₂Te₅, the best-measured film, while one laboratory's films and two Te-rich glasses mostly read high. It followed the changes among bulk Ge–Ga–Se glasses, but among like tellurides it did worse than assuming none. Other temperatures are unchecked, and many such glasses soften or crystallise below 600 K.", "at_300_k_w_per_m_k": 0.121, "along_x_y_and_z_at_300_k_w_per_m_k": [0.109, 0.141, 0.113], "by_temperature_w_per_m_k": {"100 K": 0.114, "150 K": 0.118, "200 K": 0.12, "250 K": 0.121, "300 K": 0.121, "400 K": 0.122, "500 K": 0.122, "600 K": 0.122}}, "notes_on_the_results": {"caution": ["Some or all of this glass's cells have partly unmixed, into domains about as wide as a cell. So the values can depend on the cell's size, and needn't be a uniform glass's. "]}, "run_times": ["r²SCAN+rVV10 relaxation, perturbation theory and Allen–Feldman sums in our DFT code (100 atoms): 2,860 s on 16 vCPUs (AMD EPYC)."]}